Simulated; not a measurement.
{"formula": "SnO2", "space_group": "P4_2/mnm", "property": "point defect", "of": {"defect": "N on O's site"}, "method": {"name": "r²SCAN supercell at one k-point, searched from several starting structures in PBEsol, corrected for its size, and set against HSE06's band edges, with the energies of the states that are stable or nearly so from a larger supercell of 144 atoms", "program": "VASP 6.6.1, with our DFT code for the band edges and the permittivity, and pydefect 0.10.1 for the correction", "known_error": "Twenty-four acceptors' levels were 0.26 eV from measured ones on average, and mostly too deep; formation energies were 0.5 eV off for Schottky and Frenkel pairs, nearly all in halides, and a like calculation of neutral oxygen vacancies was 0.8 eV off; those tests had no larger supercell, with which 21 acceptors' error fell from 0.22 to 0.16 eV."}, "notes": ["Charges from +1 to −1 were calculated, in a supercell of 72 atoms whose images lie 9.5 Å apart. There, at one mean-value k-point, away from Γ, VASP relaxed eight defect structures with PBEsol, and then, with r²SCAN, the best at each charge that the defect held. A relaxation stops, often at its first step in the second functional, once it is predicted to gain under 4 meV more in the first or 8 meV in the second, and that gain is counted. One that runs out of steps may have up to 50 meV left. The size correction (after Kumagai and Oba) uses a static permittivity of 9.6 to 11.9 by axis.", "N₂ and O₂ are taken as no richer than at 1000 K and 1 bar, and all else is at 0 K.", "The remaining notes are on the crystal's structure and ground state.", "The gap of an oxide of Zn, Cd, In or tetravalent Sn in r²SCAN is often half the real one."], "caution": "Some of these results are doubtful; see the notes after them.", "structure": {"cell": {"a": 4.76, "c": 3.201}, "sites": [["Sn", "2a", 0, 0, 0], ["O", "4f", 0.3059, 0.3059, 0]], "relaxed_in": "r²SCAN", "starting_structure": "a measured one from the Crystallography Open Database"}, "values": {"host_band_gap_eV": 2.84, "stable_charges": [0, -1], "further_charges_may_be_stable": true, "transition_levels": [{"charges": "0/-1", "above_valence_band_eV": 2.57, "below_conduction_band_eV": 0.27}], "formation_energy_with_fermi_level_at_valence_band_top_eV": {"0": 2.72, "-1": 5.28}, "formation_energy_with_fermi_level_in_mid_gap_eV": 2.72, "growth_for_these_energies": {"favours_the_defect": "most", "chemical_potentials_from_elements_at_0_K_eV": {"N": -1.03, "O": -2.8}, "in_equilibrium_with": ["N₂ gas at 1000 K and 1 bar", "elemental Sn"]}, "unpaired_electrons": {"0": 1, "-1": 0}, "capture_of_a_carrier": {"charge_before": -1, "captures": "hole", "zero_phonon_line_eV": 2.57, "relaxation_energy_eV": 0.89, "mean_phonon_energy_meV": 54, "huang_rhys_factor": 16.6, "classical_barrier_to_nonradiative_capture_eV": 0.79, "emission_peak_if_radiative_eV": 1.67, "emission_width_at_300_K_eV": 0.58}}, "ground_state": {"method": "r²SCAN", "program": "our DFT code", "energy_above_hull_meV_per_atom": 0, "magnetic_order": "none"}, "notes_on_the_results": {"notes": ["Aligned by the mean electrostatic potential, HSE06's valence-band top lies 0.90 eV below r²SCAN's, and its conduction-band bottom 0.15 eV above r²SCAN's, whose gap is 1.80 eV with the supercell's settings. These values leave out spin–orbit coupling, which hardly changes the ground state's gap. Unless it is said below, a deep level stays put while those edges move, so its depth changes by that edge's shift.", "With r²SCAN, VASP also relaxed the states that are stable or nearly so in a larger supercell, of 144 atoms whose images lie 13.5 Å apart, and corrected them likewise. That changed their energies by +0.01 eV at +1, 0.00 eV at 0 and +0.03 eV at −1. The results include those changes, while the structures, the relaxation that follows a capture and any other state's energy are the first cell's. Counting from the valence-band top, the first cell alone gave (+1/0) at 0.09 eV; (0/−1) at 2.54 eV. Not all of that is settled.", "At a charge of −1, it has 3 Sn at 2.01 Å, where O had 3 Sn at 2.06 Å. At a charge of 0, with one unpaired electron and 80% of the atoms' spin on one N, it has 3 Sn at 2.10 Å, where O had 3 Sn at 2.06 Å. At a charge of +1, it has 3 Sn at 2.11 Å, where O had 3 Sn at 2.06 Å.", "At a charge of −1 the defect can capture a hole from the valence-band top, which frees 2.57 eV. The atoms then move, by 2.0 amu^½ Å in mass-weighted distance, and give 0.89 eV to phonons, so the emission peaks at 1.67 eV. Of that relaxation, 0.31 eV is the correction for the cell's size, mostly for the ions' polarisation beyond it. The motion and its forces are only those within the cell. By the forces that set off that motion, the phonons' mean energy is 54 meV, and so the Huang–Rhys factor is 17. That makes the band 0.51 eV wide at half its height in the cold, and 0.58 eV at 300 K. The two states' parabolas cross 0.79 eV up, which is the classical barrier to capture without light. Any error in HSE06's gap passes into these energies. Stiff modes rule the phonons' mean energy, so the Huang–Rhys factor is a lower bound. The hole is taken from its band's edge, though by this method it first traps itself in this crystal, by 0.19 eV, which would lower the zero-phonon line by as much. In our tests in GaN, this method's emission peaks were 0.15 to 0.9 eV too low.", "At a charge of +1, but for the move of the valence-band top to HSE06's, holes are bound hardly more deeply than in the perfect crystal, if at all, and may lie on the host. So that charge isn't counted. Whether a charge more positive than 0 is stable isn't known, since that turns on an energy that this method can't give.", "These numbers aren't settled, and are only for information. With the Fermi level at the valence-band top, the formation energy came out at 2.64 eV at a charge of +1. Counted from the valence-band top, the runs put the level (+1/0) at 0.08 eV.", "Only the nearest neighbours are listed, so longer bonds may be left out. HSE06 often makes so wide a gap too narrow, by a few tenths of an eV or, in the widest, by over 2 eV, so levels may lie further from one edge or both than is given, and one just inside the true gap may be missed. The edges' error also passes into the formation energies of charged states, and of those with a shallow or localised carrier."]}, "run_times": {"this_property": ["Our DFT code, r²SCAN single point (6 atoms, 175 k-points): 2 s on 4 vCPUs (AMD EPYC).", "Our DFT code, HSE06 single point (6 atoms, 175 k-points): 9 s on 16 vCPUs (AMD EPYC).", "Our DFT code, r²SCAN single point with band energies (6 atoms, 250 k-points, bands at 4 k-points): 5 s on 4 vCPUs (AMD EPYC).", "Our DFT code, r²SCAN DFPT Γ-point phonons, permittivity and Born charges with their ground state (6 atoms, 192 k-points, further k-points of its own for the field's response): 4 s on one H100 GPU.", "pydefect, finite-size charge corrections, 11 runs: 2 to 3 s each on 4 vCPUs, summing to 24 s.", "Its runs, timed or not, include those on the perfect crystal, and any on an element, but not those behind its hull of competing phases."]}}